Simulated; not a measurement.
{"formula": "Cu2ZnSnS4", "space_group": "I-4", "property": "the band gap in the modified Becke–Johnson potential, a semilocal stand-in for a hybrid", "method": {"name": "the mBJ potential, starting from the crystal as relaxed in r²SCAN", "program": "VASP 6.6.1", "run_in": "mBJ", "in_general": "Tran and Blaha's potential (2009) is made for gaps. It is self-consistent on the ground state's structure and magnetic order, without spin–orbit coupling. In our tests against measured gaps, it erred by 0.2 eV without bias for 29 common s–p semiconductors, where r²SCAN was 0.55 too low. mBJ averaged 0.7 too low for wide-gap insulators, 0.4 for empty d shells and 1.3 for copper(I). Open d shells can be far off. VASP gives the potential and its levels, and our own scripts find the band edges.", "caveats": ["The authors of mBJ fitted its two parameters to the measured band gaps of 23 solids, and this crystal may have been among them."]}, "values": {"band_gap_in_mBJ_in_eV": 0.77, "excess_of_the_least_direct_gap_over_the_band_gap_in_mBJ_in_eV": 0}, "structure": {"cell": {"a": 5.414, "c": 10.823}, "sites": [["Cu", "2a", 0, 0, 0], ["Cu", "2c", 0, 0.5, 0.25], ["Zn", "2b", 0, 0, 0.5], ["Sn", "2d", 0, 0.5, 0.75], ["S", "8g", 0.2422, 0.2642, 0.3791]], "relaxed_in": "r²SCAN", "starting_structure": "a measured one from the Crystallography Open Database"}, "notes_on_the_results": {"notes": ["Band gap in mBJ, by VASP, on the structure that r²SCAN gave: 0.77 eV, direct, at Γ.", "The potential's strength c, which follows from the cell's mean of |∇ρ|/ρ, is 1.27. Becke and Johnson's own potential has c = 1.", "Band gap in r²SCAN itself, by our DFT code in the ground state: 0.48 eV, direct, at Γ."]}, "run_times": {"this_calculation": ["VASP, mBJ ground state and band-edge search (8 atoms, 128 k-points): 2.1 min on 16 vCPUs (Intel Xeon)."]}}